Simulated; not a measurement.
{"material": "amorphous Ge₃₉Ba₃₇Si₂₄ oxide", "nominal_atomic_percent": {"Ba": 14.07, "Ge": 14.83, "O": 61.98, "Si": 9.13}, "how_its_cells_were_made": "The learned potential PET-MAD-S 1.6 cooled 6 melts of about 100 atoms (starting temperature 3700 to 4300 K) at 81 to 95 K/ps, with its pressure corrected to DFT's, to 45% of their starting temperature, and then to 300 K in a few ps. VASP, in r²SCAN+rVV10 without spin, then relaxed each glass's atoms and volume at 0 K. Springs kept the hot anions from pairing. So fast a quench leaves more disorder than a real glass has, and the composition may really crystallise or unmix.", "cell": "Number 1 of 6. One cell's values scatter about the glass's.", "atoms_in_the_cell": {"Ba": 14, "Ge": 15, "O": 62, "Si": 9}, "structure": {"method": "A learned potential's quench, last relaxed in r²SCAN+rVV10 by our DFT code.", "cubic_cell_side_angstrom": 11.747, "positions_angstrom": {"Ba": [[7.46, 1.65, 6.74], [3.14, 9.39, 7.93], [7.45, 11.36, 10.53], [5.89, 9.47, 3.47], [0.09, 5.52, 7.3], [3.14, 6.57, 4.83], [10.84, 2.49, 3.91], [3.15, 1.96, 2.53], [2.68, 2.6, 6.54], [6.87, 6.63, 10.82], [5.36, 3.21, 10.76], [1.34, 2.51, 10.39], [11.03, 5.49, 11.59], [7.15, 9.1, 7.04]], "Ge": [[7.34, 6.38, 4.59], [0.83, 5.0, 2.96], [9.01, 3.85, 9.32], [11.63, 9.04, 5.86], [6.99, 1.49, 1.87], [9.45, 8.95, 0.62], [0.07, 9.07, 10.35], [8.39, 5.05, 2.04], [2.13, 6.5, 10.1], [11.12, 7.85, 3.09], [1.66, 11.01, 0.48], [5.38, 5.02, 2.58], [4.2, 6.02, 7.86], [10.72, 1.74, 7.63], [8.28, 0.01, 3.64]], "O": [[1.33, 1.27, 4.5], [9.48, 3.69, 1.73], [2.38, 5.69, 2.4], [8.03, 4.13, 7.74], [4.66, 5.79, 1.12], [2.98, 4.02, 0.23], [7.96, 8.82, 11.55], [8.1, 1.79, 0.47], [10.57, 1.39, 1.22], [6.19, 1.43, 9.12], [6.76, 5.44, 5.95], [9.95, 1.74, 6.09], [7.26, 11.44, 2.16], [7.74, 4.2, 10.46], [2.9, 5.13, 7.15], [1.12, 7.91, 9.56], [0.9, 4.78, 4.68], [4.37, 4.09, 3.58], [10.19, 5.1, 9.16], [0.56, 3.63, 1.98], [9.96, 11.54, 3.14], [4.98, 10.07, 5.89], [3.6, 8.49, 3.26], [7.92, 1.8, 3.39], [7.72, 11.1, 5.07], [7.63, 8.02, 4.84], [0.28, 10.99, 1.6], [7.45, 6.78, 8.26], [1.1, 10.45, 10.64], [5.96, 6.46, 3.44], [0.31, 10.6, 5.18], [10.29, 9.5, 6.92], [8.57, 5.38, 3.77], [3.75, 6.74, 9.47], [8.58, 11.01, 8.25], [1.2, 8.15, 6.52], [4.84, 0.8, 6.96], [4.66, 0.57, 4.32], [4.84, 10.93, 9.12], [4.6, 7.42, 6.95], [0.99, 8.5, 2.97], [2.33, 0.8, 0.33], [10.45, 9.64, 9.46], [9.66, 10.74, 0.52], [9.77, 8.66, 2.32], [10.77, 7.92, 4.79], [8.68, 6.3, 0.92], [2.3, 10.79, 3.45], [6.8, 4.25, 1.84], [1.27, 5.11, 9.66], [2.73, 11.4, 6.0], [10.25, 3.07, 11.01], [2.6, 9.69, 1.13], [2.29, 6.64, 0.08], [3.54, 1.69, 9.04], [11.16, 0.07, 8.11], [9.38, 2.16, 8.75], [10.98, 8.26, 11.68], [5.56, 4.94, 8.26], [11.29, 6.2, 2.51], [5.45, 1.77, 1.25], [0.39, 2.73, 7.77]], "Si": [[3.04, 5.45, 0.93], [4.4, 11.55, 5.68], [9.57, 2.52, 0.58], [10.54, 11.57, 1.61], [1.61, 11.47, 4.77], [10.11, 10.57, 8.14], [7.04, 5.4, 7.58], [2.37, 9.32, 2.71], [4.79, 0.73, 8.66]]}}, "density": {"method": "The volume that VASP's r²SCAN+rVV10 gave after the learned potential's quench.", "known_error": "It was 4% from the measured density (root mean square) in 45 oxide glasses and dense films.", "g_per_cm3": 4.36}, "thermal_conductivity": {"method": "Calculated by the harmonic theory of Allen and Feldman, in r²SCAN+rVV10 without spin, by our plane-wave PAW DFT code. That relaxed the cell's atoms again at its volume, to 0.003 eV/Å, and found its force constants by perturbation theory, at 500 eV and Γ. They were interpolated to 4×4×4 wavevectors, with the long-ranged forces of the Born charges. A mode's diffusivity sums its couplings to the others by the heat flux, and we gave that sum's delta function a Gaussian's standard deviation of 1 meV, which is four spacings of the lower half of the modes. The modes have Bose–Einstein statistics, and the structure is frozen at every temperature. Anharmonicity, the long free paths of sound waves, any electrons' heat and a film's interfaces are left out.", "known_error": "It usually reads low, and it failed its check on films. For about 55 bulk oxide glasses at room temperature, it gave a median 0.8 of the measured value, and 0.65 to 1.1 for eight in ten. About a quarter of those were measured as diffusivities, which we multiplied by our own heat capacities. For 19 oxide and nitride films the median was 0.8 too, but that range was 0.5 to 1.6, and it predicted the changes between one laboratory's films no better than assuming none. In–Zn and In–Ga–Zn oxides read 0.45 to 0.75, and no oxide of Hf or Zr could be checked. Other temperatures are nearly unchecked, and the cold values can be much lower still, as Si₃N₄'s was at 100 K.", "at_300_k_w_per_m_k": 0.441, "along_x_y_and_z_at_300_k_w_per_m_k": [0.438, 0.434, 0.452], "by_temperature_w_per_m_k": {"100 K": 0.298, "150 K": 0.361, "200 K": 0.398, "250 K": 0.423, "300 K": 0.441, "400 K": 0.465, "500 K": 0.479, "600 K": 0.487}}, "dielectric_response": {"method": "Perturbation theory in r²SCAN+rVV10 by our DFT code, on a shifted 2×2×2 mesh, with the ions' part from the harmonic modes at Γ. One soft mode can dominate that part in a cell.", "known_error": "These weren't themselves checked against measurements. In 356 oxide cells both constants were a median 2% above those of a method in VASP, whose static constant erred by about 25% against measured oxides. That one was 1.6 to 1.8 times too high for five of nine films with much La or Zr, and only 0.4 to 0.6 of the four highest measured constants, those of Nb₂O₅, SrTa₂O₆, LaLuO₃ and a bismuth borate.", "electronic_dielectric_constant": 2.88, "static_dielectric_constant": 9.79, "mean_born_charges_e": {"Ba": 2.65, "Ge": 3.14, "O": -1.81, "Si": 3.12}}, "run_times": ["r²SCAN+rVV10 relaxation, perturbation theory with a field and Allen–Feldman sums in our DFT code (100 atoms): 777 s on 16 vCPUs (AMD EPYC)."]}